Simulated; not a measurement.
{"formula": "Bi4O4Se3", "space_group": "Amm2", "property": "Seebeck coefficient against doping and temperature", "of": {"carriers": "electrons"}, "method": {"name": "Boltzmann equation at a constant relaxation time, on HSE06's bands with spin–orbit coupling, as our own script fitted them to its levels and r²SCAN's", "program": "The DFT code and BoltzTraP2 26.3.1", "known_error": "In our tests on 16 doped crystals with gaps under 1 eV in r²SCAN, it missed 66 measured coefficients by 20 μV/K in the median, and nine in ten by under 70. Our checks add no k-points between the lines that a note describes, so a value can occasionally be off by several times what they show, above all where many bands cross near an edge, as in a supercell."}, "notes": ["Each mass is that of one parabolic band with as many electrons and the same conductivity or Seebeck coefficient. Those are of the electrons alone, and count the undoped crystal's own among them.", "The values without an axis are for grains of all orientations side by side.", "While one sign of carrier conducts, the coefficient depends on how the relaxation time changes with energy, and not on its length. The second set of values has scattering in proportion to the density of states, which in doped crystals missed measurements by more, nearly always falling short, and sometimes had the wrong sign.", "Doping only moves the Fermi level in the static crystal's bands, which is crude at 10²¹ per cm³. Phonon drag and polarons are left out, and whether the crystal can be so doped or so heated isn't calculated.", "The remaining notes are on the crystal's structure and ground state.", "The ground state's two gaps alone don't show whether spin–orbit coupling has inverted the bands.", "Without spin–orbit coupling, the gap in r²SCAN of a compound of Pb, Bi or Po can be far wider than the real one, as it is in PbTe and Bi₂Te₃.", "With spin–orbit coupling a gap in r²SCAN is usually too narrow, unless the bands are inverted, so it needn't be nearer the real one than the gap without."], "caution": "Some of these results are doubtful; see the notes after them.", "structure": {"cell": {"a": 8.379, "b": 3.923, "c": 13.282}, "sites": [["Bi", "2a", 0, 0, 0], ["Bi", "2b", 0.5, 0, 0.0165], ["Bi", "4c", 0.2324, 0, 0.6879], ["O", "2a", 0, 0, 0.5824], ["O", "2b", 0.5, 0, 0.612], ["O", "4c", 0.2402, 0, 0.0848], ["Se", "2a", 0, 0, 0.2969], ["Se", "4c", 0.3542, 0, 0.3516]], "relaxed_in": "r²SCAN", "starting_structure": "a calculated one, made by putting other elements into a structure from the Materials Project or the Crystallography Open Database and relaxing it with the learned potential PET-OMat"}, "values": {"net_doping_per_cm3": [1e+18, 1e+19, 1e+20, 1e+21], "seebeck_coefficient_microvolt_per_K": {"300 K": [-472, -278, -105, -33], "600 K": [-553, -372, -189, -65], "900 K": [-48, -401, -247, -93]}, "seebeck_coefficient_with_scattering_by_density_of_states_microvolt_per_K": {"300 K": [-424, -232, -76, -20], "600 K": [-501, -316, -133, -29], "900 K": [-31, -337, -180, -41]}, "seebeck_coefficient_by_axis_microvolt_per_K": {"a": {"300 K": [null, null, null, null], "600 K": [-538, -365, -186, -85], "900 K": [null, -390, -258, -120]}, "b": {"300 K": [-485, -290, -120, -33], "600 K": [-570, -398, -215, -65], "900 K": [31, -412, -268, -89]}, "c": {"300 K": [-465, -270, -95, -14], "600 K": [-540, -343, -152, -36], "900 K": [-524, -388, -196, -62]}}, "conductivity_over_relaxation_time_1e18_per_ohm_m_s": {"300 K": [0.034, 0.34, 3.2, 30], "600 K": [0.032, 0.32, 3.1, 29], "900 K": [0.11, 0.32, 3.0, 27]}, "conductivity_over_relaxation_time_by_axis_1e18_per_ohm_m_s": {"a": {"300 K": [null, null, 2.0, null], "600 K": [0.02, 0.2, 1.8, 19], "900 K": [0.082, 0.2, 1.8, 19]}, "b": {"300 K": [0.039, 0.4, 4.1, 59], "600 K": [0.044, 0.43, 4.4, 55], "900 K": [0.19, 0.49, 4.7, 50]}, "c": {"300 K": [0.041, 0.4, 3.6, 12], "600 K": [0.034, 0.33, 3.0, 12], "900 K": [0.053, 0.27, 2.4, 12]}}, "undoped_seebeck_coefficient_microvolt_per_K": {"300 K": 387, "600 K": 207, "900 K": 129}, "undoped_seebeck_coefficient_with_scattering_by_density_of_states_microvolt_per_K": {"300 K": null, "600 K": null, "900 K": 130}, "undoped_seebeck_coefficient_by_axis_microvolt_per_K": {"a": {"300 K": null, "600 K": 351, "900 K": 240}, "b": {"300 K": 729, "600 K": 350, "900 K": 203}, "c": {"300 K": -1324, "600 K": -748, "900 K": -549}}, "undoped_conductivity_over_relaxation_time_1e18_per_ohm_m_s": {"300 K": 2.7e-06, "600 K": 0.0066, "900 K": 0.11}, "undoped_conductivity_over_relaxation_time_by_axis_1e18_per_ohm_m_s": {"a": {"300 K": 2.3e-06, "600 K": 0.0054, "900 K": 0.09}, "b": {"300 K": 4.7e-06, "600 K": 0.012, "900 K": 0.2}, "c": {"300 K": 1.2e-06, "600 K": 0.0026, "900 K": 0.037}}, "undoped_carriers_of_each_sign_per_cm3": {"300 K": 29000000000000.0, "600 K": 7.7e+16, "900 K": 1.4e+18}, "fermi_level_above_the_conduction_band_bottom_eV": {"300 K": [-0.08, -0.01, 0.08, 0.34], "600 K": [-0.21, -0.09, 0.05, 0.34], "900 K": [-0.32, -0.19, 0.01, 0.32]}, "conductivity_mass_in_electron_masses": {"300 K": [0.82, 0.83, 0.88, 0.93], "600 K": [0.88, 0.88, 0.91, 0.98], "900 K": [0.93, 0.93, 0.94, 1.0]}, "seebeck_mass_in_electron_masses": {"300 K": [0.85, 0.85, 0.82, 1.1], "600 K": [0.9, 0.9, 0.94, 1.1], "900 K": [0.99, 0.99, 1.0, 1.1]}, "highest_power_factor_over_relaxation_time_1e10_W_per_m_K2_s": {"300 K": 6.1, "600 K": 16, "900 K": 27}, "doping_at_that_power_factor_per_cm3": {"300 K": 6e+20, "600 K": 5e+20, "900 K": 5e+20}, "seebeck_coefficient_at_that_power_factor_microvolt_per_K": {"300 K": -60, "600 K": -100, "900 K": -134}, "with_a_coefficient_of_at_least_100_microvolt_per_K": {"highest_power_factor_over_relaxation_time_1e10_W_per_m_K2_s": {"300 K": 3.9}, "doping_at_that_power_factor_per_cm3": {"300 K": 5e+19}, "seebeck_coefficient_at_that_power_factor_microvolt_per_K": {"300 K": -146}}, "gap_of_these_bands_eV": 0.71}, "ground_state": {"method": "r²SCAN", "program": "dft", "energy_above_hull_meV_per_atom": 49, "magnetic_order": "none"}, "notes_on_the_results": {"notes": ["The bands are r²SCAN's, corrected by a fit to HSE06's own levels at 41 k-points. Near the edges the fit misses a point that is left out of it by about 3 meV, on average.", "The bands have a gap of 0.71 eV, against a gap of 0.38 eV in r²SCAN with spin–orbit coupling. HSE06 was made self-consistent on a thin k-mesh, which can widen a narrow gap by about 0.05 eV.", "Within 0.3 eV of their bottom, the conduction bands have minima at a point near k = (0.31, 0, 1) (2 valleys, with one spin) and at Γ (one valley, with one spin, 0.23 eV higher). Here k is in the reciprocal axes of the conventional cell. Valleys with a barrier of under 15 meV between them count as one. Where the coupling parts the spins, a valley that is named for a point may lie beside it. Where two bands cross, the interpolation can make the crossing look like a valley.", "The sums count the calculated bands' states within 1.2 eV of the band edges, with BoltzTraP2's limit on the Fermi function's argument (fd._FD_XMAX) set to 60. For the second set, our script finds the mean squared velocity at each energy in bins of 0.005 meV, on up to eight randomly shifted k-meshes.", "BoltzTraP2 interpolated the bands from 545 k-points that symmetry leaves distinct, and misses further points near the edges by about 2 meV. The crystal's lattice planes lie up to 8.4 Å apart, so each k-point near a band edge was put on a line of 16 across the zone, at right angles to those planes. As a check, the sums were repeated with lines of half as many, and with a Fourier series that is smoother from one line to the next, each time with other random shifts. That changes the given tables of Seebeck coefficients and conductivities by 5% or less, with a coefficient's size taken as at least 86 μV/K and at most 500. Any that it changes by over 5%, or doesn't give, is null, as is an axis's coefficient wherever its conductivity is. So is any mass or power factor that rests on one, or itself changes by over 10%, or whose best doping isn't settled.", "The undoped crystal's own electrons and holes change the coefficient by 10 μV/K or more up to 10¹⁸ per cm³ at 600 K and up to 10¹⁹ at 900 K, and the second set's often at heavier doping and lower temperature too. Those values hang on the gap, and on giving electrons and holes the same relaxation time.", "The undoped values hang on the gap, and the coefficient above all on the assumption that electrons and holes have the same relaxation time. At 300 and 600 K they hold only for a perfect crystal, since a real one's defects can outnumber so few carriers.", "The highest power factor is sought among the dopings of 10¹⁷ to 10²¹ per cm³ that give the coefficient the carriers' own sign, and leave the Fermi level within 0.5 eV of the gap. At 300 K its coefficient is under 100 μV/K in size, so the carriers' own conduction of heat would leave a poor thermoelectric."]}, "run_times": {"this_property": ["r²SCAN+SOC single point with band energies, 9 runs (11 atoms, 96 k-points): from 23 s (bands at 11 k-points) to 2.5 min (bands at 111 k-points) on 16 vCPUs, summing to 11 min.", "Gaussian-process model of a hybrid's correction to the bands, 3 runs: 1 to 2 s each on 4 vCPUs, summing to 4 s.", "HSE06+SOC single point with band energies, 2 runs (11 atoms, 24 k-points, light settings): 4.8 min (bands at 18 k-points) and 5.1 min (bands at 12 k-points) on 16 vCPUs (AMD EPYC).", "BoltzTraP2, band interpolation and Boltzmann transport, 3 runs (11 atoms): from 34 s to 60 s (both of those: 12 bands, 545 irreducible k-points) on 4 vCPUs (AMD EPYC), summing to 2.2 min.", "BoltzTraP2, band interpolation and search for valleys (11 atoms, 12 bands, 219 irreducible k-points): 14 s on 4 vCPUs (AMD EPYC).", "Together these used 5.6 vCPU-hours."]}}